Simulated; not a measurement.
{"formula": "C3H12BiCl3N6S3", "space_group": "Cc", "property": "relaxed structure and formation energy", "method": {"name": "r²SCAN+rVV10", "program": "our DFT code", "known_error": "On molecular and organic crystals with hydrogen in our tests, none with a Hubbard U, it put 14 formation energies 0.1 eV per atom below their measured enthalpies, and made volumes 5% too small, on average. Its competing phases and elements may have used any of our builds. Put on one zero, their energies agreed within 0.13 meV per atom in nine of ten, but about one magnetic run in fifty ended in another state."}, "notes": ["The values with spin–orbit coupling rest on a further run, with no atom moved. All the others leave it out. In our tests on six compounds, our DFT code and VASP differed by 0.01 eV per atom on average in the coupling's effect on the formation energy.", "The hull is built from a list of measured and predicted phases of these elements, in the same method. Most of those were relaxed by a learned potential and then loosely by DFT, which in a few left the potential's cell as it was.", "Without spin–orbit coupling, which lowers free atoms of Tl, Pb, Bi and Po, the cohesive energy is too high.", "The formation energy leaves out zero-point energy, which matters with so much hydrogen, and in our tests those of compounds rich in N–H bonds lay 0.06 to 0.19 eV per atom below their measured enthalpies.", "The cohesive energy is relative to free atoms, and not to free molecules.", "An organic compound can lie far above the hull and still keep, since its bonds change only over high barriers.", "The groups are judged by their atoms' distances, and leave out bonds to metals.", "A label such as C1 counts that element's sites, in the structure's order.", "Another structure of this formula may hold other molecules, as an isomer does, and then isn't a form of the same compound.", "Without spin–orbit coupling, the gap in r²SCAN+rVV10 of a compound of Pb, Bi or Po can be far wider than the real one, as it is in PbTe and Bi₂Te₃.", "With spin–orbit coupling a gap in r²SCAN+rVV10 is usually too narrow, so it needn't be nearer the real one than the gap without."], "values": {"formation_energy_eV_per_atom": -0.42, "energy_above_hull_meV_per_atom": 79, "cohesive_energy_eV_per_atom": 3.84, "band_gap_eV": 3.41, "gap_is_direct": false, "least_direct_gap_eV": 3.47, "density_g_per_cm3": 2.42, "volume_Å3_per_atom": 13.33, "magnetic_order": "none", "formation_energy_with_spin_orbit_eV_per_atom": -0.406, "band_gap_with_spin_orbit_eV": 2.66, "least_direct_gap_with_spin_orbit_eV": 2.67, "covalent_groups_of_non_metals_per_formula_unit": {"CH4N2S": 3}, "dimensions_of_bonding": 0, "is_polar": true, "nearest_neighbours_Å": {"N–H": 1.01, "C–N": 1.32, "C–S": 1.73, "H–Cl": 2.27, "Bi–S": 2.75}, "neighbours": {"Bi": "3 S (1 at 2.75, 1 at 2.79 and 1 at 2.80 Å) and 3 Cl (1 at 2.75, 1 at 2.78 and 1 at 2.84 Å) [BiS₃Cl₃ octahedron, angles 85 to 95°]", "C1, C2 and C3": "2 N at 1.32 to 1.33 Å (120 to 121° apart) and 1 S at 1.73 to 1.74 Å", "N1, N2, N3, N4, N5 and N6": "2 H at 1.01 to 1.02 Å (117 to 119° apart) and 1 C at 1.32 to 1.33 Å", "H1, H3, H6, H7 and H10": "1 N at 1.01 Å, facing 1 Cl at 2.51 to 2.72 Å (N–H···Cl 131 to 147°)", "H2, H4, H5, H8 and H11": "1 N at 1.01 to 1.02 Å, facing 1 Cl at 2.27 to 2.40 Å (N–H···Cl 148 to 169°)", "H9": "1 N at 1.01 Å, facing 1 S at 2.69 Å (N–H···S 127°)", "H12": "1 N at 1.02 Å, facing 1 S at 2.33 Å (N–H···S 172°)", "S1, S2 and S3": "1 C at 1.73 to 1.74 Å and 1 Bi at 2.75 to 2.80 Å (C–S–Bi 98 to 101°)", "Cl1 and Cl3": "1 H at 2.27 to 2.29 Å (bonded to another atom) and 1 Bi at 2.78 to 2.84 Å", "Cl2": "2 H at 2.34 and 2.40 Å (bonded to other atoms) and 1 Bi at 2.75 Å"}, "lowest_mixture_of_other_formulas": [{"formula": "NH4Cl", "space_group": "P-43m", "share_of_atoms": 0.643, "formation_energy_eV_per_atom": -0.706, "structure_is_from": "the Materials Project"}, {"formula": "N2", "space_group": "P4_2/mnm", "share_of_atoms": 0.107, "formation_energy_eV_per_atom": -0.047, "structure_is_from": "the Materials Project"}, {"formula": "C", "share_of_atoms": 0.107}, {"formula": "Bi2S3", "space_group": "Pnma", "share_of_atoms": 0.089, "formation_energy_eV_per_atom": -0.454, "structure_is_from": "the Materials Project"}, {"formula": "S", "share_of_atoms": 0.054}], "energy_above_that_mixture_meV_per_atom": 79}, "measured": ["Measured at 301 K: a = 8.503 Å, b = 11.983 Å, c = 15.390 Å and β = 90.51° (Li and Li, CrystEngComm, 2013; COD 7209764). The relaxed volume is 4.8% smaller. In the measured cell, the relaxed fractional coordinates put every atom but H within 0.19 Å of its measured place, and every H within 0.47 Å. A measured place of H is often rough, above all where it was found with X-rays, which hardly see H and put it too near the atom that it is bonded to.", "Measured: volume 14.00 Å³/atom (301 K, diffraction)."], "structure": {"cell": {"a": 8.327, "b": 11.834, "c": 15.157, "beta": 91.91}, "sites": [["Bi", "4a", -0.003, 0.0654, 0.0026], ["C", "4a", 0.0659, 0.2182, 0.1943], ["C", "4a", 0.4096, 0.078, 0.9561], ["C", "4a", 0.4248, 0.2833, 0.3022], ["N", "4a", 0.0193, 0.2965, 0.7704], ["N", "4a", 0.1135, 0.1301, 0.2419], ["N", "4a", 0.3899, 0.3734, 0.2538], ["N", "4a", 0.4643, 0.208, 0.7275], ["N", "4a", 0.4721, 0.1753, 0.9825], ["N", "4a", 0.4743, 0.0182, 0.4827], ["H", "4a", 0.0736, 0.2858, 0.712], ["H", "4a", 0.0609, 0.1113, 0.2996], ["H", "4a", 0.0684, 0.3543, 0.8123], ["H", "4a", 0.0689, 0.3228, 0.5249], ["H", "4a", 0.0716, 0.4811, 0.0251], ["H", "4a", 0.1905, 0.074, 0.2165], ["H", "4a", 0.3179, 0.4341, 0.2776], ["H", "4a", 0.445, 0.3878, 0.1959], ["H", "4a", 0.411, 0.2238, 0.7855], ["H", "4a", 0.4085, 0.1525, 0.686], ["H", "4a", 0.4225, 0.2492, 0.9612], ["H", "4a", 0.425, 0.0929, 0.4628], ["S", "4a", 0.1428, 0.2421, 0.0913], ["S", "4a", 0.2436, 0.0775, 0.883], ["S", "4a", 0.3397, 0.2656, 0.4038], ["Cl", "4a", 0.154, 0.1015, 0.6016], ["Cl", "4a", 0.2527, 0.4248, 0.6204], ["Cl", "4a", 0.3358, 0.4072, 0.89]], "relaxed_in": "r²SCAN+rVV10", "before_relaxation": {"source": "a measured one from the Crystallography Open Database", "space_group": "Cc", "cell": {"a": 8.503, "b": 11.983, "c": 15.39, "beta": 90.51}, "sites": [["Bi", "4a", 0, 0.0655, 0], ["C", "4a", 0.0649, 0.2177, 0.1956], ["C", "4a", 0.41, 0.0757, 0.9558], ["C", "4a", 0.4289, 0.293, 0.3053], ["N", "4a", 0.0149, 0.2919, 0.7706], ["N", "4a", 0.0979, 0.1285, 0.2417], ["N", "4a", 0.3769, 0.3721, 0.2559], ["N", "4a", 0.4469, 0.2173, 0.7264], ["N", "4a", 0.4755, 0.1742, 0.9781], ["N", "4a", 0.4769, 0.0164, 0.4827], ["H", "4a", 0.0337, 0.2927, 0.7159], ["H", "4a", 0.0449, 0.1144, 0.2879], ["H", "4a", 0.0495, 0.3447, 0.8034], ["H", "4a", 0.0597, 0.3244, 0.5095], ["H", "4a", 0.0608, 0.4864, 0.014], ["H", "4a", 0.1711, 0.084, 0.2258], ["H", "4a", 0.3227, 0.4256, 0.2779], ["H", "4a", 0.3957, 0.3713, 0.2011], ["H", "4a", 0.3987, 0.2361, 0.7731], ["H", "4a", 0.4199, 0.1576, 0.6991], ["H", "4a", 0.4331, 0.2356, 0.961], ["H", "4a", 0.4363, 0.0799, 0.469], ["S", "4a", 0.144, 0.2355, 0.091], ["S", "4a", 0.2465, 0.0774, 0.8844], ["S", "4a", 0.3563, 0.2658, 0.4054], ["Cl", "4a", 0.154, 0.0882, 0.5979], ["Cl", "4a", 0.2537, 0.4281, 0.6162], ["Cl", "4a", 0.3458, 0.3972, 0.8914]]}}, "notes_on_the_results": {"notes": ["DFT reaches this structure both by itself and after a learned potential has taken the relaxation's first steps. No distortion of lower symmetry was looked for, except any that an order of spins or orbitals brings, so the crystal may be unstable against one.", "Through its 3 S and 3 Cl, Bi shares corners with 3 C. Through its 2 N and 1 S, each C shares a corner with 1 Bi.", "The strongest bonds, judged by their lengths, form separate BiC₃N₆H₁₂S₃Cl₃ groups, and the shortest contact between those is H–Cl at 2.27 Å. Between atoms other than H it is N–Cl at 3.25 Å.", "The formation energy is relative to rhombohedral Bi, graphite, N₂ molecules, H₂ molecules, orthorhombic S₈ and Cl₂ molecules.", "Another structure of this formula, in space group P3, lies 2 meV per atom below the crystal, which counts as a tie, and its volume is about 3% smaller.", "The relaxed crystal is itself among the listed phases, and the Materials Project or the COD lists a sample in its space group.", "No moments survive from a start with parallel spins.", "The band gap is indirect, from a point near k = (0.5, 0.31, 0.22) to a point near k = (0.55, 0, −0.17). At their nearest, the two edges' k-points lie 0.23 Å⁻¹ apart. The least direct gap lies at a point near k = (0.53, 0, −0.02). Here k is in the reciprocal axes of the conventional cell."]}, "run_times": {"relaxation_and_ground_state": ["The learned potential PET-MAD, first guess at the structure, which DFT may not use (56 atoms): 60 s on 4 vCPUs (AMD EPYC).", "Our DFT code, r²SCAN+rVV10 single point, 3 runs (56 atoms): from 14 s (16 k-points, spin-polarised) to 16 s (8 k-points) on 16 vCPUs, summing to 44 s.", "Our DFT code, r²SCAN+rVV10 relaxation, 4 runs (56 atoms): from 13 s (8 k-points, 8 steps) to 51 s (75 k-points, 2 steps) on 16 vCPUs, summing to 1.7 min.", "Our DFT code, r²SCAN+rVV10 single point with band energies, 4 runs (56 atoms, 16 k-points): from 15 s (bands at 15 k-points) to 59 s (bands at 56 k-points) on 16 vCPUs, summing to 2.4 min.", "Our DFT code, r²SCAN+rVV10+SOC single point with band energies, 2 runs (56 atoms, 8 k-points): 26 s (bands at 15 k-points) and 64 s (with a search for the band edges over many further k-points) on 16 vCPUs.", "Together these used 1.8 vCPU-hours."]}}